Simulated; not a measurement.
{"series": "ScCp3* → ScCp2* + (Cp)* (Cp is cyclopentadienyl, C5H5) on Al₃Sc(111)", "what_changes": "the layer that covers the face", "about": "These values are gathered from the members' own records, and the series may have further members that aren't given here. A pair of members is compared in the methods that have both. The methods disagree on it if two put it in opposite orders, each by more than any stated margin, and it's otherwise too close to tell if one is within that margin. Signs are counted likewise. A percentage is null where the mean size is within the margin. Agreement between methods doesn't show that they're right.", "quantities": [{"quantity": "the top above the free molecule, in eV", "methods_and_checks": ["Plane-wave PAW DFT. rev-vdW-DF2 made the structures and vibrations, from starts that learned potentials proposed, and r²SCAN+rVV10, optB88-vdW and RPBE are single points on those structures. optB88-vdW is close kin to rev-vdW-DF2, so their agreement shows little. RPBE has no dispersion, so it binds large fragments too weakly, to the slab and to each other. A star marks what is adsorbed. Energies are electronic, with no zero-point energy unless they say so. PET-MAD ran with D3 dispersion. A covered cell keeps its whole layer, and no barrier to getting through that is counted. Against 15 barriers of small molecules on Ru, Rh, Ir and NiAl, derived from measurements (three are those of functionals that match molecular beams, one of them RPBE), the mean absolute error was 0.41 eV (46% of the mean size) in rev-vdW-DF2, 0.50 (55%) in r²SCAN+rVV10, 0.35 (39%) in optB88-vdW and 0.16 (18%) in RPBE. On average rev-vdW-DF2 put the 7 from the gas 0.56 eV (77%) too low, the 5 splittings on the surface 0.29 eV (31%) too low and the 3 recombinations 0.28 eV (22%) too high. In rev-vdW-DF2, 29 differences between them of over 0.2 eV (0.87 on average) were 58% off, and 86% had the right sign. So rev-vdW-DF2 missed our pass mark (0.2 eV and 25%, with differences under 50% off and 85% right in sign). RPBE met it. Trends between faces are barely tested. No measured case had a halogen, a precursor or a large ligand, or was on Mo or a silicide. That check is of clean faces. Among spectators only two values were checked, water's binding among O on Ru and CO's barrier to burning among O on Rh (with 0.44 of a layer, against the measured 0.5), and the mean absolute error was 0.18 eV (20% of the mean size) in rev-vdW-DF2, 0.33 (37%) in r²SCAN+rVV10, 0.18 (21%) in optB88-vdW and 0.27 (30%) in RPBE. These are too few for a pass."], "members": [{"member": "(Cp)*, 5 in the cell, or 2.5 a nm² (Cp is cyclopentadienyl, C5H5)", "note": "On the lowest proposed path DFT couldn't converge this step's saddle, so the barrier is only an estimate, which may be too high or too low. Its own record lists doubts.", "rev-vdW-DF2": -0.17, "r²SCAN+rVV10": -0.05, "optB88-vdW": -0.43, "RPBE": 1.65}, {"member": "CH3CH(CH2)CH3*, 5 in the cell, or 2.5 a nm² (CH3CH(CH2)CH3 is isobutyl, C4H9)", "note": "On the lowest proposed path DFT couldn't converge this step's saddle, so the barrier is only an estimate, which may be too high or too low. Its own record lists doubts.", "rev-vdW-DF2": -0.88, "r²SCAN+rVV10": -0.84, "optB88-vdW": -1.11, "RPBE": 1.6}, {"member": "C2H5*, 7 in the cell, or 3.4 a nm²", "note": "On the lowest proposed path DFT couldn't converge this step's saddle, so the barrier is only an estimate, which may be too high or too low. Its own record lists doubts. ", "rev-vdW-DF2": -0.87, "r²SCAN+rVV10": -0.76, "optB88-vdW": -1.13, "RPBE": 1.1}, {"member": "CH3*, 14 in the cell, or 6.9 a nm²", "note": "On the lowest proposed path DFT couldn't converge this step's saddle, so the barrier is only an estimate, which may be too high or too low. Its own record lists doubts. ", "rev-vdW-DF2": 0.14, "r²SCAN+rVV10": 0.25, "optB88-vdW": -0.14, "RPBE": 1.78}, {"member": "H*, 14 in the cell, or 6.9 a nm²", "note": "On the lowest proposed path DFT couldn't converge this step's saddle, so the barrier is only an estimate, which may be too high or too low. Its own record lists doubts.", "rev-vdW-DF2": -0.79, "r²SCAN+rVV10": -0.65, "optB88-vdW": -0.92, "RPBE": 0.75}, {"member": "Sc*, 21 in the cell, or 10.3 a nm²", "note": "On the lowest proposed path DFT couldn't converge this step's saddle, so the barrier is only an estimate, which may be too high or too low. Its own record lists doubts.", "rev-vdW-DF2": -3.69, "r²SCAN+rVV10": -3.72, "optB88-vdW": -3.65, "RPBE": -0.78}, {"member": "Al*, 31 in the cell, or 15.3 a nm²", "note": "On the lowest proposed path DFT couldn't converge this step's saddle, so the barrier is only an estimate, which may be too high or too low. Its own record lists doubts. ", "rev-vdW-DF2": -0.55, "r²SCAN+rVV10": -0.34, "optB88-vdW": -0.73, "RPBE": 0.92}], "agreement": {"margin": 0.05, "all methods but RPBE": {"on_each_member's_sign": {"agree": 5, "disagree": 1, "too_close_to_tell": 1}, "on_each_pair's_order": {"agree": 20, "disagree": 0, "too_close_to_tell": 1}}, "all methods": {"on_each_member's_sign": {"agree": 1, "disagree": 6}, "on_each_pair's_order": {"agree": 15, "disagree": 5, "too_close_to_tell": 1}}, "r²SCAN+rVV10 against rev-vdW-DF2": {"on_each_member's_sign": {"agree": 6, "disagree": 0, "too_close_to_tell": 1}, "on_each_pair's_order": {"agree": 20, "disagree": 0, "too_close_to_tell": 1}, "mean_difference": 0.1, "mean_absolute_difference_as_percent_of_the_mean_size": 10.7, "mean_absolute_difference_in_changes_between_members_as_percent_of_their_mean_size": 7.0}, "optB88-vdW against rev-vdW-DF2": {"on_each_member's_sign": {"agree": 6, "disagree": 1}, "on_each_pair's_order": {"agree": 20, "disagree": 0, "too_close_to_tell": 1}, "mean_difference": -0.186, "mean_absolute_difference_as_percent_of_the_mean_size": 19.5, "mean_absolute_difference_in_changes_between_members_as_percent_of_their_mean_size": 9.8}, "RPBE against rev-vdW-DF2": {"on_each_member's_sign": {"agree": 2, "disagree": 5}, "on_each_pair's_order": {"agree": 15, "disagree": 4, "too_close_to_tell": 2}, "mean_difference": 1.98, "mean_absolute_difference_as_percent_of_the_mean_size": 195.1, "mean_absolute_difference_in_changes_between_members_as_percent_of_their_mean_size": 49.4}}}]}